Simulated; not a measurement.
{"formula": "Ag2Al2TeS3", "space_group": "C2", "property": "point defect", "of": {"defect": "interstitial H"}, "method": {"name": "r²SCAN supercell at one k-point, searched from several starting structures in PBEsol, corrected for its size, and set against HSE06's band edges", "program": "VASP 6.6.1, with our DFT code for the band edges and the permittivity, and pydefect 0.10.1 for the correction", "known_error": "Hydrogen's levels were 0.07 eV from measured ones on average in eight semiconductors; formation energies were 0.5 eV off for Schottky and Frenkel pairs, nearly all in halides, and a like calculation of neutral oxygen vacancies was 0.8 eV off."}, "notes": ["Charges from +1 to −1 were calculated, in a supercell of 48 atoms whose images lie 10.7 Å apart. There, at one mean-value k-point, away from Γ, VASP relaxed 14 defect structures with PBEsol, and then, with r²SCAN, the best at each charge that the defect held. A relaxation stops, often at its first step in the second functional, once it is predicted to gain under 4 meV more in the first or 8 meV in the second, and that gain is counted. One that runs out of steps may have up to 50 meV left. The size correction (after Kumagai and Oba) uses a static permittivity of 8.0 to 8.7 by axis.", "H₂ is taken as no richer than at 1000 K and 1 bar, and all else is at 0 K. Steam and hydrogen's other gaseous compounds are counted only as solids at 0 K, so in a crystal that hydrogen reduces easily the true formation energy is higher.", "Only its likeliest places were calculated, so a lower one may have been missed. Only the nearest neighbours are listed, so longer bonds may be left out. HSE06 often makes so wide a gap too narrow, by a few tenths of an eV or, in the widest, by over 2 eV, so levels may lie further from one edge or both than is given, and one just inside the true gap may be missed. The edges' error also passes into the formation energies of charged states, and of those with a shallow or localised carrier.", "The remaining notes are on the crystal's structure and ground state.", "r²SCAN puts Cu's and Ag's filled d levels too high, so such a compound's gap is typically 0.6 to 1.1 eV too narrow, and can close."], "values": {"host_band_gap_eV": 2.6, "stable_charges": [1, -1], "transition_levels": [{"charges": "+1/-1", "above_valence_band_eV": 1.58, "below_conduction_band_eV": 1.02}], "formation_energy_with_fermi_level_at_valence_band_top_eV": {"+1": 0.28, "0": 2.26, "-1": 3.44}, "formation_energy_with_fermi_level_in_mid_gap_eV": 1.58, "growth_for_these_energies": {"favours_the_defect": "most", "chemical_potentials_from_elements_at_0_K_eV": {"H": -0.71}, "in_equilibrium_with": ["H₂ gas at 1000 K and 1 bar"]}, "capture_of_a_carrier": {"charge_before": 0, "captures": "electron", "zero_phonon_line_eV": 1.42, "relaxation_energy_eV": 0.44, "mean_phonon_energy_meV": 93, "huang_rhys_factor": null, "classical_barrier_to_nonradiative_capture_eV": 0.54, "emission_peak_if_radiative_eV": 0.97, "emission_width_at_300_K_eV": 0.49}}, "structure": {"cell": {"a": 12.043, "b": 5.796, "c": 6.028, "beta": 117.45}, "sites": [["Ag", "4c", 0.1412, 0, 0.8708], ["Al", "4c", 0.1313, 0.544, 0.3967], ["Te", "2a", 0, 0.3008, 0], ["S", "2b", 0, 0.7446, 0.5], ["S", "4c", 0.2496, 0.2874, 0.6989]], "relaxed_in": "r²SCAN", "starting_structure": "a calculated one from the Open Quantum Materials Database"}, "ground_state": {"method": "r²SCAN", "program": "our DFT code", "energy_above_hull_meV_per_atom": 49, "magnetic_order": "none"}, "notes_on_the_results": {"notes": ["Aligned by the mean electrostatic potential, HSE06's valence-band top lies 0.45 eV below r²SCAN's, and its conduction-band bottom 0.09 eV above r²SCAN's, whose gap is 2.06 eV with the supercell's settings. These values leave out spin–orbit coupling, which narrows the ground state's gap by 0.05 eV. Unless it is said below, a deep level stays put while those edges move, so its depth changes by that edge's shift.", "The level (+1/−1) takes more than one electron at once (negative U), and there the charge 0 lies 0.40 eV higher.", "At a charge of +1, it has 1 S at 1.37 Å, and one Ag atom has moved 0.9 Å away from it. At a charge of −1, it has 2 Al at 1.72 to 1.85 Å.", "At a charge of 0 the defect can capture an electron from the conduction-band bottom, which frees 1.42 eV. The atoms then move, by 8.1 amu^½ Å in mass-weighted distance, and give 0.44 eV to phonons, so the emission peaks at 0.97 eV. Of that relaxation, 0.11 eV is the correction for the cell's size, mostly for the ions' polarisation beyond it. The motion and its forces are only those within the cell. By the forces that set off that motion, the phonons' mean energy is 93 meV, and so the Huang–Rhys factor is 4.8. That makes the band 0.48 eV wide at half its height in the cold, and 0.49 eV at 300 K. The two states' parabolas cross 0.54 eV up, which is the classical barrier to capture without light. Any error in HSE06's gap passes into these energies. This capture is at the level (0/−1), 1.18 eV above the valence-band top and 1.42 eV below the conduction-band bottom. That isn't among the levels above, since the state at a charge of 0 misses being stable by 0.40 eV where it comes nearest. In that state, with one unpaired electron and 56% of the atoms' spin on one Ag, one H and one S, it has 1 Ag at 1.80 Å and 1 Al at 1.91 Å. Stiff modes rule the phonons' mean energy, and far softer ones the atoms' motion, so that Huang–Rhys factor can't be trusted. In our tests in GaN, this method's emission peaks were 0.15 to 0.9 eV too low."]}, "run_times": {"this_property": ["Our DFT code, r²SCAN single point (8 atoms, 60 k-points): 9 s on 4 vCPUs (AMD EPYC).", "Our DFT code, HSE06 single point with band energies (8 atoms, 60 k-points, bands at 3 k-points): 64 s on 16 vCPUs (AMD EPYC).", "Our DFT code, r²SCAN single point with band energies (8 atoms, 5×5×5 k-mesh, bands at 4 k-points): 18 s on 4 vCPUs (AMD EPYC).", "Our DFT code, r²SCAN DFPT Γ-point phonons, permittivity and Born charges with their ground state (8 atoms, 96 k-points, further k-points of its own for the field's response): 30 s on 16 vCPUs (AMD EPYC).", "pydefect, finite-size charge corrections, 22 runs: 2 to 4 s each on 4 vCPUs (AMD EPYC), summing to 53 s.", "Its runs, timed or not, include those on the perfect crystal, and any on an element, but not those behind its hull of competing phases."]}}